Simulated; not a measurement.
{"formula": "Ac4Ni3FeO12", "space_group": "P-1", "property": "relaxed structure and formation energy", "method": {"name": "r²SCAN+U (U = 2.4 eV on Ni and 2.5 eV on Fe)", "program": "dft", "known_error": "On oxides and halides with a U in our tests, it missed measured formation enthalpies by 0.03 eV per atom and volumes by 1% on average. Its competing phases and elements may have used any of our builds. Put on one zero, their energies agreed within 0.13 meV per atom in nine of ten, but about one magnetic run in fifty ended in another state."}, "notes": ["A learned potential took the relaxation's first steps, and DFT finished it. No distortion of lower symmetry was looked for, except any that an order of spins or orbitals brings, so the crystal may be unstable against one.", "The values with spin–orbit coupling rest on a further run, with no atom moved and the spins started along c. All the others leave it out.", "The hull is built from a list of measured and predicted phases of these elements, in the same method. Most of those were relaxed by a learned potential and then loosely by DFT, which in a few left the potential's cell as it was.", "The energies of the metals with a U, and of O₂, F₂ and Cl₂, each have a shift that is fitted to measured formation enthalpies.", "The states at the Fermi level are averaged over about 0.1 eV.", "A label such as Ni1 counts that element's sites, in the structure's order.", "The formation energy is relative to Ni's fitted energy, Fe's fitted energy, fcc Ac and O₂'s fitted energy.", "Actinium has no stable isotope, so this crystal is radioactive.", "r²SCAN+U can choose the wrong magnetic order, or give one to a crystal that really has none."], "caution": "Some of these results are doubtful; see the notes after them.", "values": {"formation_energy_eV_per_atom": -2.576, "energy_above_hull_meV_per_atom": 0, "band_gap_eV": 0.0, "states_at_fermi_level_per_eV_per_atom": 0.12, "unenhanced_sommerfeld_coefficient_mJ_per_K2_per_mol_of_atoms": 0.28, "density_g_per_cm3": 9.15, "volume_Å3_per_atom": 12.08, "magnetic_order": "ferromagnetic", "kind_of_order_is_decided_in_this_method": true, "net_moment_μB_per_formula_unit": 8.0, "formation_energy_with_spin_orbit_eV_per_atom": -2.57, "band_gap_with_spin_orbit_eV": 0.0, "states_at_fermi_level_with_spin_orbit_per_eV_per_atom": 0.12, "dimensions_of_bonding": 3, "is_polar": false, "nearest_neighbours_Å": {"Fe–O": 1.94, "Ni–O": 1.95, "Ac–O": 2.68}, "neighbours": {"Ni1, Ni2 and Ni3": "6 O at 1.95 to 1.99 Å [NiO₆ octahedron]", "Fe": "6 O (4 at 1.94 and 2 at 1.95 Å) [FeO₆ octahedron]", "Ac1 and Ac2": "12 O at 2.68 to 2.89 Å [AcO₁₂ cuboctahedron]", "O1, O2 and O5": "2 Ni at 1.95 to 1.98 Å (176 to 177° apart) and 4 Ac at 2.68 to 2.82 Å", "O3, O4 and O6": "1 Fe at 1.94 to 1.95 Å, 1 Ni at 1.97 to 1.99 Å (Fe–O–Ni 174 to 177°) and 4 Ac at 2.72 to 2.89 Å"}, "shortest_distances_of_other_pairs_Å": {"Ni–Ac": 3.38, "Fe–Ac": 3.42, "Ac–Ac": 3.86, "Ni–Ni": 3.92, "Ni–Fe": 3.92}, "lowest_mixture_of_other_formulas": [{"formula": "AcNiO3", "space_group": "Pm-3m", "share_of_atoms": 0.75, "formation_energy_eV_per_atom": -2.481, "structure_is_from": "the Materials Project"}, {"formula": "AcFeO3", "space_group": "R-3c", "share_of_atoms": 0.25, "formation_energy_eV_per_atom": -2.849, "structure_is_by_analogy": true}], "energy_above_that_mixture_meV_per_atom": -3}, "structure": {"cell": {"a": 5.545, "b": 5.547, "c": 7.857, "alpha": 90, "beta": 89.93, "gamma": 90}, "sites": [["Ni", "1a", 0, 0, 0], ["Ni", "1b", 0, 0, 0.5], ["Ni", "1e", 0.5, 0.5, 0], ["Fe", "1h", 0.5, 0.5, 0.5], ["Ac", "2i", 0, 0.4998, 0.2455], ["Ac", "2i", 0.5, 0.0001, 0.7545], ["O", "2i", -0.0001, 0.9913, 0.7516], ["O", "2i", 0.2415, 0.2587, 0.9959], ["O", "2i", 0.2416, 0.7353, 0.496], ["O", "2i", 0.2647, 0.2416, 0.5041], ["O", "2i", 0.2588, 0.7585, 0.004], ["O", "2i", 0.5, 0.5078, 0.7487]], "relaxed_in": "r²SCAN+U (U = 2.4 eV on Ni and 2.5 eV on Fe)", "before_relaxation": {"source": "a guess, made by putting other elements into another crystal's structure, and relaxing or resizing it with learned potentials", "space_group": "P-1", "cell": {"a": 5.496, "b": 5.547, "c": 7.819, "alpha": 89.95, "beta": 89.21, "gamma": 89.96}, "sites": [["Ni", "1a", 0, 0, 0], ["Ni", "1b", 0, 0, 0.5], ["Ni", "1e", 0.5, 0.5, 0], ["Fe", "1h", 0.5, 0.5, 0.5], ["Ac", "2i", 0.002, 0.4998, 0.2454], ["Ac", "2i", 0.4985, 0, 0.7546], ["O", "2i", 0.0009, 0.9766, 0.7514], ["O", "2i", 0.2365, 0.2626, 0.989], ["O", "2i", 0.2447, 0.74, 0.4896], ["O", "2i", 0.2591, 0.2449, 0.5108], ["O", "2i", 0.2629, 0.7635, 0.0117], ["O", "2i", 0.499, 0.5201, 0.7501]]}}, "notes_on_the_results": {"notes": ["The crystal's structure is within 0.1 Å of space group P4/m.", "Through its 6 O, Ni1 shares faces with 8 Ac, and corners with 6 Ni (Ni–O–Ni 176 to 177°). Through its 6 O, Ni2 shares faces with 8 Ac, and corners with 2 Ni (Ni–O–Ni 177°) and 4 Fe. Through its 6 O, Ni3 shares faces with 8 Ac, and corners with 4 Ni (Ni–O–Ni 176°) and 2 Fe. Through its 6 O, Fe shares faces with 8 Ac, and corners with 6 Ni. Through its 12 O, each Ac shares faces with 6 Ni, 2 Fe and 6 Ac, and corners with 12 Ac.", "Occupations of the d shells' natural orbitals, out of 1 for each spin, with U = 2.5 eV on Fe and 2.4 eV on Ni: Ni1, majority 1.00 × 3, 0.88, 0.85 and minority 0.99 × 3, 0.23, 0.22; Ni2, majority 1.00 × 3, 0.91, 0.90 and minority 0.99 × 3, 0.20, 0.19; Ni3, majority 1.00 × 3, 0.89, 0.88 and minority 0.99 × 3, 0.22, 0.20; Fe, majority 1.00 × 3, 0.92, 0.91 and minority 0.28, 0.27, 0.14 × 3.", "The electrons with a U may settle in several states, and this is the lowest that a search found in this cell.", "The crystal comes out as a metal with its U, which suits insulators: a U favours moments, and an order of charges or orbitals that would open a gap can be missed."]}, "run_times": {"relaxation_and_ground_state": ["The learned potential PET-OMat, first guess at the structure, which DFT may not use (20 atoms): 12 s on 4 vCPUs (Intel Xeon).", "r²SCAN+U single point, 46 runs: from 24 s (20 atoms, 72 k-points, light settings) to 5.3 min (20 atoms, 72 k-points, spin-polarised, light settings) on 16 vCPUs (Intel Xeon), summing to 76 min.", "r²SCAN+U single point (40 atoms, 256 k-points, spin-polarised): 13 min on 32 vCPUs (AMD EPYC).", "r²SCAN+U single point, 6 runs (20 atoms, 24 k-points, spin-polarised, light settings): 18 to 22 s each on 4 vCPUs (AMD EPYC), summing to 2.0 min.", "r²SCAN+U search for the lowest filling of the orbitals, 2 runs (20 atoms, 12 k-points, spin-polarised, light settings): 15 to 82 s each on 4 vCPUs.", "r²SCAN+U relaxation, stopped by an error (20 atoms, 150 k-points, spin-polarised, 31 steps): 45 min on 16 vCPUs (Intel Xeon).", "r²SCAN+U relaxation, 3 runs (20 atoms, spin-polarised): from 3.0 min (150 k-points, 2 steps) to 29 min (512 k-points, 6 steps) on 16 vCPUs (Intel Xeon), summing to 58 min.", "r²SCAN+U relaxation, 2 runs (80 atoms, spin-polarised): 21 min (50 k-points, 4 steps) and 2.2 h (128 k-points, 6 steps) on 32 vCPUs.", "r²SCAN+U relaxation, unfinished (40 atoms, 100 k-points, spin-polarised): 5.0 h on 16 vCPUs (Intel Xeon).", "r²SCAN+U relaxation, unconverged (80 atoms, 50 k-points, spin-polarised, 30 steps): 4.2 h on 32 vCPUs (Intel Xeon).", "r²SCAN+U single point with band energies, 2 runs (20 atoms, 512 k-points, spin-polarised): 6.4 min (bands at 81 k-points) and 8.8 min (bands at 454 k-points) on 16 vCPUs (Intel Xeon).", "r²SCAN+U single point with density of states (20 atoms, 72 k-points, 576-point k-mesh for the density of states, spin-polarised): 2.8 min on 16 vCPUs (Intel Xeon).", "r²SCAN+U+SOC single point with density of states (20 atoms, 72 k-points, 576-point k-mesh for the density of states): 5.3 min on 32 vCPUs (AMD EPYC).", "Together these used 359 vCPU-hours."]}}